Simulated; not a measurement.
{"formula": "Bi2Se2S", "space_group": "Pnma", "property": "dielectric response", "method": {"name": "r²SCAN perturbation theory for the field, and r²SCAN+rVV10 finite displacements for the vibrations, at 0 K", "program": "dft", "known_error": "In our tests of r²SCAN on salts of Pb or Bi, without spin–orbit coupling, the static permittivity was typically 17% from the measured one and up to 68% (12 crystals), and the electronic permittivity was typically 26% too low where it was over 10 (6 crystals)."}, "notes": ["The indices and the reflectance, at normal incidence, hold well below the gap and above the vibrations, and the polarisability is by Clausius and Mossotti's relation. A single permittivity is a mean over directions, and the single index and the reflectance follow from the mean electronic permittivity. The principal indices are listed lowest first, and the birefringence is their spread.", "Tensors have x along a and y in the plane of a and b, and a Born tensor is that of the atom at its site's listed position, with a row for each direction of the field. An element's sites are numbered in the structure's order.", "The listed frequencies are harmonic, at Γ and transverse, with each degenerate set given once. Stability away from Γ wasn't calculated.", "The remaining notes are on the crystal's structure and ground state.", "Without spin–orbit coupling, the gap in r²SCAN+rVV10 of a compound of Pb, Bi or Po can be far wider than the real one, as it is in PbTe and Bi₂Te₃.", "With spin–orbit coupling a gap in r²SCAN+rVV10 is usually too narrow, so it needn't be nearer the real one than the gap without."], "caution": "Some of these results are doubtful; see the notes after them.", "structure": {"cell": {"a": 11.651, "b": 4.084, "c": 11.366}, "sites": [["Bi", "4c", 0.0131, 0.25, 0.1656], ["Bi", "4c", 0.3387, 0.25, 0.9627], ["Se", "4c", 0.0526, 0.25, 0.6337], ["Se", "4c", 0.2217, 0.25, 0.2994], ["S", "4c", 0.3815, 0.25, 0.5546]], "relaxed_in": "r²SCAN+rVV10", "starting_structure": "a calculated one from the Materials Project"}, "values": {"static_permittivity": 68.6, "electronic_permittivity": 14.2, "ionic_permittivity": 54.4, "refractive_index": 3.77, "principal_refractive_indices": [3.407, 3.929, 3.944], "birefringence": 0.537, "reflectance_below_the_gap": 0.337, "electronic_polarisability_Å3_per_formula_unit": 26.3, "static_permittivity_tensor": [[21.2, 0, 0], [0, 79.0, 0], [0, 0, 106]], "electronic_permittivity_tensor": [[11.6, 0, 0], [0, 15.4, 0], [0, 0, 15.6]], "born_charges_e": [{"site": "Bi1", "mean": 5.73, "tensor": [[3.94, 0, 0.59], [0, 5.85, 0], [1.43, 0, 7.41]]}, {"site": "Bi2", "mean": 4.76, "tensor": [[3.3, 0, 0.31], [0, 6.49, 0], [0.4, 0, 4.5]]}, {"site": "Se1", "mean": -3.46, "tensor": [[-2.22, 0, 0.81], [0, -3.95, 0], [1.03, 0, -4.2]]}, {"site": "Se2", "mean": -3.16, "tensor": [[-2.84, 0, -0.23], [0, -3.57, 0], [-1.08, 0, -3.09]]}, {"site": "S", "mean": -3.88, "tensor": [[-2.18, 0, -0.23], [0, -4.83, 0], [-0.31, 0, -4.62]]}], "infrared_active_frequencies_cm-1": [26, 41, 45, 49, 51, 65, 66, 79, 98, 113, 134, 140, 145, 148, 149, 171, 177, 189, 192, 196, 254, 257], "permittivity_that_each_adds": [0.71, 0.15, 1.38, 13.0, 0.34, 0.01, 8.93, 17.9, 7.26, 0.04, 0.28, 1.29, 0.16, 0.03, 0.01, 0.67, 0.08, 1.61, 0.08, 0.01, 0.33, 0.11], "other_optical_frequencies_cm-1": [14, 34, 34, 37, 38, 45, 50, 50, 51, 64, 72, 77, 87, 93, 94, 109, 112, 121, 122, 133, 133, 134, 140, 154, 167, 171, 174, 180, 187, 200, 201, 208, 208, 241, 246], "highest_polar_longitudinal_frequency_cm-1": 268}, "ground_state": {"method": "r²SCAN+rVV10", "program": "dft", "energy_above_hull_meV_per_atom": 9, "magnetic_order": "none"}, "notes_on_the_results": {"notes": ["Light that passes straight through the layers has indices of 3.929 and 3.944, which differ by 0.015. The least direct gap is only 1.28 eV in r²SCAN+rVV10, whose gaps are usually too narrow, and spin–orbit coupling is left out, so the electronic permittivity and the figures that follow from it may be far off.", "For a field straight across the layers the static permittivity is 21.2. Of the 54.4 that the ions add to the mean permittivity, 17.9 comes from the vibration at 79 cm⁻¹ (kinetic energy 68% Se and 28% Bi), 13.0 from that at 49 cm⁻¹ (69% Bi and 26% Se) and 8.93 from that at 66 cm⁻¹ (72% Bi and 21% Se). The lowest vibration that adds 0.1 or more is at 26 cm⁻¹ (88% Bi and 10% Se), and adds 0.71. The polar vibrations' mean frequency, weighted by what each adds and taken over inverse squares, is 64 cm⁻¹.", "The lowest optical vibration's kinetic energy is 74% Bi and 22% Se, and the highest one's 87% S.", "The lowest frequency is too near zero to tell whether the crystal would distort, since for such a vibration a real one under 20 cm⁻¹ can't be told from an imaginary one.", "The structure's symmetry forbids piezoelectricity.", "The remaining notes are on the crystal's structure and ground state.", "The crystal lies 9 meV per atom above another structure of this formula, one built by analogy with a form of Bi₂Te₂S, in space group R-3m.", "The ground state's band edges weren't searched for again with spin–orbit coupling, so its gap with that may be too wide."]}, "run_times": {"this_property": ["r²SCAN+rVV10 finite-difference Γ-point phonons with their ground state (20 atoms, 40 k-points): 11 s on one H100 GPU.", "r²SCAN DFPT permittivity and Born charges with their ground state (20 atoms, 40 k-points, further k-points of its own for the field's response): 9.6 min on 4 vCPUs (Intel Xeon 6975P-C).", "Together these used 38 vCPU-minutes and 11 s of an H100."]}}